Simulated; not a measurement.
{"formula": "GeTe", "space_group": "R3m", "property": "surface energy and band edges", "of": {"face": "(1 1 -2 0)", "termination": "half a plane of GeTe, with GeTe at 2.09 Å beneath it as cut"}, "method": {"name": "r²SCAN+rVV10 on a slab, with HSE06 for the band edges that are marked so", "program": "dft", "known_error": "In our tests on ten faces, ionisation energies were on average 0.4 eV off in HSE06 and 0.8 in r²SCAN, and up to 1.1 and 1.7 too low (MgO), and seven faces' affinities 0.3 and 0.4 eV off on average, and up to 0.9 and 1.2; the surface energy is untested."}, "notes": ["The cut leaves half of one plane on each side, and a face that ends in a whole plane can have very different values.", "The cut breaks 15.4 Ge–Te (2.81 to 3.23 Å) bonds per nm², for the two new faces together.", "The slab is bare and stoichiometric. A learned potential (PET-OMat) chose its cut and starting positions, from which r²SCAN+rVV10 relaxed it, with its middle held. A reconstruction may have been missed.", "The values leave out spin–orbit coupling.", "The remaining notes are on the crystal's structure and ground state.", "A real form can lie above another if it is made at high pressure or temperature. DFT can also misrank two forms, as r²SCAN puts rutile above anatase, and hcp Co above bcc.", "Without spin–orbit coupling, a narrow gap in r²SCAN+rVV10 of a compound of Sb, Te, Hg or Tl can be too wide as well as too narrow."], "caution": "The crystal's structure or ground state is in some doubt; see the notes after the results.", "structure": {"cell": {"a": 4.172, "c": 10.811}, "sites": [["Ge", "3a", 0, 0, 0], ["Te", "3a", 0, 0, 0.4677]], "relaxed_in": "r²SCAN+rVV10", "starting_structure": "a calculated one from the Materials Project", "slab": {"atoms": 44, "thickness_A": 22.9, "surface_cell": {"a": 6.02, "b": 8.67, "gamma": 93.0}}}, "values": {"surface_energy_J_per_m2": 0.47, "ionisation_energy_eV": 4.58, "electron_affinity_eV": 4.07, "ionisation_energy_hse06_eV": 4.64, "electron_affinity_hse06_eV": 3.92, "gap_at_face_eV": 0.51, "tensile_surface_stress_averaged_over_directions_N_per_m": 0.2, "outer_atoms_move_out_from_slab_middle_A": {"Te": -0.03, "Ge": -0.33}}, "measured": ["Measured on GeTe (R3m): electron affinity 4.2 eV (2e+20 carriers per cm³, from Al-Al2O3-GeTe junction, tunnelling)."], "ground_state": {"method": "r²SCAN+rVV10", "program": "dft", "energy_above_hull_meV_per_atom": 24, "magnetic_order": "none"}, "notes_on_the_results": {"notes": ["Another cut of this face gives 0.49 J/m².", "The remaining notes are on the crystal's structure and ground state.", "The crystal lies 24 meV per atom above another structure of this formula, one from Alexandria in space group R-3m, whose strongest bonds, judged by their lengths, form layers."]}, "run_times": {"this_property": ["The learned potential PET-OMat, first guess at the structure, which DFT may not use (2 atoms): 10 s on 4 vCPUs (AMD EPYC).", "The learned potential PET-OMat, screening and relaxations of candidate slabs, 6 runs (at most 128 atoms): from 15 s (1 face) to 59 s (13 faces) on 16 vCPUs, summing to 3.1 min.", "r²SCAN+rVV10 single point, 12 runs (cell with vacuum): from 15 s (14 atoms, 49 k-points) to 5.2 min (44 atoms, 20 k-points) on 16 vCPUs (AMD EPYC), summing to 17 min.", "r²SCAN+rVV10 single point, 12 runs: from 7 s (2 atoms, 490 k-points) to 1.7 min (4 atoms, 1,976 k-points) on 4 vCPUs (AMD EPYC), summing to 7.0 min.", "r²SCAN+rVV10 relaxation in a fixed cell, 4 runs (cell with vacuum): from 2.1 min (16 atoms, 24 k-points, 5 steps) to 17 min (44 atoms, 12 k-points, 6 steps) on 16 vCPUs (AMD EPYC), summing to 31 min.", "r²SCAN+rVV10 single point with band energies, 2 runs (cell with vacuum): 2.6 min (22 atoms, 35 k-points, bands at 35 k-points) and 9.6 min (44 atoms, 20 k-points, bands at 20 k-points) on 16 vCPUs.", "r²SCAN+rVV10 single point with band energies (2 atoms, 7×7×7 k-mesh, bands at 1 k-point): 4 s on 4 vCPUs (AMD EPYC).", "HSE06 single point with band energies (2 atoms, 7×7×7 k-mesh, bands at 8 k-points): 58 s on 16 vCPUs (Intel Xeon).", "HSE06 single point, 2 runs (cell with vacuum): 3.3 min (16 atoms, 12 k-points) and 23 min (32 atoms, 6 k-points) on 16 vCPUs (AMD EPYC).", "Together these used 25 vCPU-hours.", "These runs were for 7 cuts of its faces together."]}}